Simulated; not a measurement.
{"formula": "MgCdTe2", "space_group": "P-4m2", "property": "point defect", "of": {"defect": "Al on Mg's site"}, "method": {"name": "r²SCAN+rVV10 supercell at one k-point, searched from several starting structures in PBEsol, corrected for its size, and set against HSE06's band edges", "program": "VASP 6.6.1, with our DFT code for the band edges and the permittivity, and pydefect 0.10.1 for the correction", "known_error": "Twenty donors' levels were 0.15 eV from measured ones on average, but the seven deeper than 0.1 eV were 0.4 off and the worst 1.4; formation energies were 0.5 eV off for Schottky and Frenkel pairs, nearly all in halides, and a like calculation of neutral oxygen vacancies was 0.8 eV off."}, "notes": ["Charges from +1 to −1 were calculated, in a supercell of 48 atoms whose images lie 12.1 Å apart. There, at one mean-value k-point, away from Γ, VASP relaxed eleven defect structures with PBEsol, and then, with r²SCAN+rVV10, the best at each charge that the defect held. A relaxation stops, often at its first step in the second functional, once it is predicted to gain under 4 meV more in the first or 8 meV in the second, and that gain is counted. One that runs out of steps may have up to 50 meV left. The size correction (after Kumagai and Oba) uses a static permittivity of 8.6 to 8.7 by axis.", "Only the nearest neighbours are listed, so longer bonds may be left out.", "The remaining notes are on the crystal's structure and ground state.", "The gap in r²SCAN+rVV10 is typically 20 to 30% too narrow, by our tests.", "With spin–orbit coupling a gap in r²SCAN+rVV10 is usually too narrow, so it needn't be nearer the real one than the gap without."], "structure": {"cell": {"a": 4.589, "c": 6.454}, "sites": [["Mg", "1a", 0, 0, 0], ["Cd", "1c", 0.5, 0.5, 0.5], ["Te", "2g", 0, 0.5, 0.2445]], "relaxed_in": "r²SCAN+rVV10", "starting_structure": "a calculated one from the Materials Project"}, "values": {"host_band_gap_eV": 2.37, "stable_charges": [1, 0], "transition_levels": [{"charges": "+1/0", "above_valence_band_eV": 2.34, "below_conduction_band_eV": 0.03, "kind": "shallow donor"}], "formation_energy_with_fermi_level_at_valence_band_top_eV": {"+1": -1.2, "0": 1.14, "-1": 3.7}, "formation_energy_with_fermi_level_in_mid_gap_eV": -0.01, "growth_for_these_energies": {"favours_the_defect": "most", "chemical_potentials_from_elements_at_0_K_eV": {"Al": 0.0, "Mg": -1.11}, "in_equilibrium_with": ["elemental Al", "solid CdTe from the Materials Project", "solid MgTe from the Materials Project", "solid CdAl₂Te₄ from the Materials Project"]}}, "ground_state": {"method": "r²SCAN+rVV10", "program": "our DFT code", "energy_above_hull_meV_per_atom": 3, "magnetic_order": "none"}, "notes_on_the_results": {"notes": ["Aligned by the mean electrostatic potential, HSE06's valence-band top lies 0.25 eV below r²SCAN+rVV10's, and its conduction-band bottom 0.12 eV above r²SCAN+rVV10's, whose gap is 2.00 eV with the supercell's settings. These values leave out spin–orbit coupling, which narrows the ground state's gap by 0.25 eV. Unless it is said below, a deep level stays put while those edges move, so its depth changes by that edge's shift.", "The level (+1/0) is shallow: no deeper state of its electron was found by a search that began in PBEsol, and a hydrogen-like model with a calculated band mass of 0.17 free-electron masses binds it by roughly 0.03 eV. No negative state was found to be stable in the gap (though the crossing (+1/−1) lies only 0.08 eV inside the conduction band).", "At a charge of +1, it has 4 Te at 2.65 Å, where Mg had 4 Te at 2.78 Å.", "At a charge of −1 it or the atoms near it can rearrange, but the best such structure that was found misses being stable by 0.19 eV where it comes nearest: it has 3 Te at 2.83 Å, 1 Mg at 3.07 Å and 2 Cd at 3.14 to 3.22 Å, where Mg had 4 Te at 2.78 Å (of which 1 Te is now 4.42 Å away), and lies 2.0 Å off the site.", "These energies put the crystal 3 meV per atom above its competing phases of other formulas, which is within the functional's error, so it is taken as level with them, which narrows the chemical potentials' range or fixes them.", "With the Fermi level less than 1.20 eV above the valence-band top its energy is below zero, so it would form until it had pushed the Fermi level back."]}, "run_times": {"this_property": ["Our DFT code, r²SCAN single point, 2 runs (4 atoms): 6 s (64 k-points) and 6 s (256 k-points) on 4 vCPUs (AMD EPYC).", "Our DFT code, r²SCAN single point with band energies, 3 runs (4 atoms): from 4 s (245 k-points, bands at 4 k-points) to 9 s (64 k-points, bands at 66 k-points) on 4 vCPUs, summing to 19 s.", "Our DFT code, HSE06 single point with band energies (4 atoms, 64 k-points, bands at 1 k-point): 11 s on 16 vCPUs (AMD EPYC).", "Our DFT code, r²SCAN DFPT Γ-point phonons, permittivity and Born charges with their ground state (4 atoms, 108 k-points, further k-points of its own for the field's response): 1.9 min on 4 vCPUs (Intel Xeon Platinum 8259CL).", "pydefect, finite-size charge corrections, 14 runs: 2 to 3 s each on 4 vCPUs, summing to 31 s.", "Its runs, timed or not, include those on the perfect crystal, and any on an element, but not those behind its hull of competing phases."]}}